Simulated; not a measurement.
{"formula": "Rh4PdZn5", "space_group": "P4/mmm", "property": "electric field gradients and quadrupole couplings", "method": {"name": "r²SCAN", "program": "our DFT code", "known_error": "In our tests on 74 crystals, 83 quadrupole couplings of various elements lay typically 10% from the measured ones, and within 25% four times in five, though small ones can be far off."}, "notes": ["The gradients are for atoms at rest. Vzz is the tensor's principal value of largest size. A coupling is the size of eQVzz/h, for the isotope's tabulated quadrupole moment Q (Stone, IAEA, INDC(NDS)-0833, 2021). A site's number counts its element's sites in the structure's order.", "The gradient at Pd is what is left of large parts that cancel. In our repeats of gradients over 0.3 × 10²¹ V/m² that passed our other checks, our DFT code's and VASP's sizes differed by over a quarter at 3 of 36 sites of Pd and 12 of 55 of Pt."], "caution": "Some of these results are doubtful; see the notes after them.", "structure": {"cell": {"a": 2.994, "c": 14.954}, "sites": [["Rh", "2g", 0, 0, 0.2018], ["Rh", "2g", 0, 0, 0.4011], ["Pd", "1a", 0, 0, 0], ["Zn", "1d", 0.5, 0.5, 0.5], ["Zn", "2h", 0.5, 0.5, 0.1045], ["Zn", "2h", 0.5, 0.5, 0.3016]], "relaxed_in": "r²SCAN", "starting_structure": "a calculated one from the Alexandria database"}, "values": {"sites": {"Rh1": {"Vzz_1e21_V_per_m2": 1.02, "asymmetry": 0.0}, "Rh2": {"Vzz_1e21_V_per_m2": null}, "Pd": {"Vzz_1e21_V_per_m2": -2.1, "asymmetry": 0.0, "isotope": "105Pd", "quadrupole_coupling_size_MHz": 33.6, "highest_NQR_line_MHz": 10.1}, "Zn1": {"Vzz_1e21_V_per_m2": 0.16, "asymmetry": 0.0, "Vzz_axis": "along c", "isotope": "67Zn", "quadrupole_coupling_size_MHz": 0.466, "highest_NQR_line_MHz": 0.14}, "Zn2": {"Vzz_1e21_V_per_m2": 0.52, "asymmetry": 0.0, "Vzz_axis": "along c", "isotope": "67Zn", "quadrupole_coupling_size_MHz": 1.54, "highest_NQR_line_MHz": 0.461}, "Zn3": {"Vzz_1e21_V_per_m2": -0.02}}}, "ground_state": {"method": "r²SCAN", "program": "our DFT code", "energy_above_hull_meV_per_atom": 1, "magnetic_order": "none"}, "notes_on_the_results": {"notes": ["In 10²¹ V/m², Vzz comes out as +0.29 (asymmetry 0.00) at Rh2. That isn't given as a value, since it changes much with the k-points.", "At Zn1, a coarser mesh of k-points changes the gradient by 7%.", "At Zn3, a coarser mesh of k-points changes the gradient by 37%.", "At Rh1 and Pd, a coarser mesh of k-points may change the gradient by up to a quarter, or by 0.04 × 10²¹ V/m² where it is small.", "At Zn3 the asymmetry comes out as 0.00, with Vzz along c, and 67Zn's coupling and highest NQR line as 0.073 and 0.022 MHz. Only Vzz is given as a value, and it shows only that the gradient is near zero, since in a metal so small a one may be mostly the k-mesh's noise."]}, "run_times": {"this_property": ["Our DFT code, r²SCAN single point with electric field gradients (10 atoms, 2,888 k-points): 13 s on 16 vCPUs (AMD EPYC).", "Our DFT code, r²SCAN single point with electric field gradients (10 atoms, 1,350 k-points): 39 s on 4 vCPUs (AMD EPYC).", "Together these used 6.1 vCPU-minutes."]}}